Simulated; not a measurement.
{"material": "amorphous Si₇₂Zr₂₃P₅ oxide", "nominal_atomic_percent": {"O": 66.94, "P": 1.65, "Si": 23.8, "Zr": 7.6}, "how_its_cells_were_made": "The learned potential PET-MAD-S 1.6 cooled 6 melts of about 101 atoms (starting temperature 3800 to 4500 K) at 85 to 98 K/ps, with its pressure corrected to DFT's, to 45% of their starting temperature, and then to 300 K in a few ps. VASP, in r²SCAN+rVV10 without spin, then relaxed each glass's atoms and volume at 0 K. Springs kept the hot anions from pairing. So fast a quench leaves more disorder than a real glass has, and the composition may really crystallise or unmix.", "cell": "Number 6 of 6. One cell's values scatter about the glass's.", "atoms_in_the_cell": {"O": 67, "P": 2, "Si": 24, "Zr": 7}, "structure": {"method": "A learned potential's quench, last relaxed in r²SCAN+rVV10 by our DFT code.", "cubic_cell_side_angstrom": 11.374, "positions_angstrom": {"O": [[3.01, 10.9, 9.75], [6.23, 2.19, 4.69], [7.76, 10.45, 8.94], [9.6, 8.53, 8.74], [5.9, 2.78, 0.8], [3.05, 8.67, 8.25], [7.96, 7.03, 7.6], [3.27, 3.05, 0.84], [6.82, 0.27, 6.69], [5.5, 6.72, 6.58], [4.05, 4.86, 7.89], [1.92, 0.53, 5.79], [3.1, 5.84, 5.69], [4.82, 6.55, 1.67], [0.26, 8.19, 1.19], [1.74, 4.56, 3.09], [5.81, 7.01, 9.16], [0.53, 5.81, 4.91], [1.11, 4.89, 7.3], [10.18, 11.11, 8.37], [8.3, 3.29, 10.99], [9.15, 8.51, 3.9], [5.03, 10.11, 1.91], [2.3, 5.89, 9.79], [3.92, 8.49, 10.67], [3.46, 1.42, 7.89], [1.36, 7.47, 6.66], [9.98, 1.22, 11.33], [8.68, 2.31, 2.57], [5.21, 4.33, 5.61], [9.19, 7.36, 1.45], [7.08, 11.2, 4.18], [2.99, 10.8, 3.55], [6.28, 9.06, 7.36], [0.89, 9.85, 7.33], [5.32, 11.11, 8.76], [4.01, 3.09, 3.58], [10.11, 11.19, 5.18], [1.17, 1.8, 0.07], [6.82, 5.67, 0.66], [0.42, 10.73, 0.7], [9.58, 11.05, 2.01], [6.48, 8.76, 0.09], [0.28, 1.92, 7.46], [11.3, 6.14, 2.57], [1.99, 3.22, 5.24], [10.76, 5.94, 11.29], [9.56, 10.08, 10.82], [2.53, 9.36, 1.45], [10.25, 6.15, 8.4], [8.95, 4.84, 1.99], [10.86, 3.25, 1.32], [8.41, 6.68, 10.01], [2.18, 3.53, 9.13], [10.69, 3.99, 3.74], [1.77, 2.03, 2.73], [6.11, 4.48, 3.12], [4.5, 1.72, 10.26], [7.13, 6.84, 3.04], [7.53, 9.34, 2.28], [10.97, 3.5, 10.08], [4.6, 0.22, 5.36], [1.42, 8.98, 10.38], [2.99, 9.47, 5.77], [4.5, 4.38, 10.41], [3.21, 0.47, 1.17], [7.01, 0.01, 0.66]], "P": [[9.07, 7.08, 8.7], [0.39, 5.11, 3.57]], "Si": [[4.49, 5.47, 6.45], [10.74, 6.9, 1.21], [4.59, 2.97, 11.27], [3.48, 10.51, 2.05], [8.25, 7.93, 2.69], [10.22, 11.06, 0.54], [9.73, 3.53, 2.44], [6.47, 9.95, 1.18], [2.41, 3.14, 3.72], [6.33, 7.49, 7.73], [9.3, 10.1, 9.21], [6.16, 0.63, 5.23], [3.31, 4.69, 9.32], [6.16, 5.83, 2.19], [6.55, 10.58, 7.89], [4.05, 0.63, 9.15], [3.1, 10.99, 5.15], [1.19, 9.32, 0.56], [5.43, 3.52, 4.23], [2.89, 9.28, 9.73], [2.08, 8.88, 6.97], [11.09, 2.45, 11.3], [2.32, 1.8, 1.21], [1.56, 5.97, 6.19]], "Zr": [[11.31, 0.09, 6.74], [0.5, 5.09, 9.32], [2.02, 2.58, 7.16], [8.65, 5.16, 0.02], [5.32, 7.24, 11.12], [7.65, 1.88, 0.86], [8.91, 10.53, 3.8]]}}, "density": {"method": "The volume that VASP's r²SCAN+rVV10 gave after the learned potential's quench.", "known_error": "It was 4% from the measured density (root mean square) in 45 oxide glasses and dense films.", "g_per_cm3": 2.76}, "thermal_conductivity": {"method": "Calculated by the harmonic theory of Allen and Feldman, in r²SCAN+rVV10 without spin, by our plane-wave PAW DFT code. That relaxed the cell's atoms again at its volume, to 0.003 eV/Å, and found its force constants by perturbation theory, at 500 eV and Γ. They were interpolated to 4×4×4 wavevectors, with the long-ranged forces of the Born charges. A mode's diffusivity sums its couplings to the others by the heat flux, and we gave that sum's delta function a Gaussian's standard deviation of 1.4 meV, which is four spacings of the lower half of the modes. The modes have Bose–Einstein statistics, and the structure is frozen at every temperature. Anharmonicity, the long free paths of sound waves, any electrons' heat and a film's interfaces are left out.", "known_error": "It usually reads low, and it failed its check on films. For about 55 bulk oxide glasses at room temperature, it gave a median 0.8 of the measured value, and 0.65 to 1.1 for eight in ten. About a quarter of those were measured as diffusivities, which we multiplied by our own heat capacities. For 19 oxide and nitride films the median was 0.8 too, but that range was 0.5 to 1.6, and it predicted the changes between one laboratory's films no better than assuming none. In–Zn and In–Ga–Zn oxides read 0.45 to 0.75, and no oxide of Hf or Zr could be checked. Other temperatures are nearly unchecked, and the cold values can be much lower still, as Si₃N₄'s was at 100 K.", "at_300_k_w_per_m_k": 0.784, "along_x_y_and_z_at_300_k_w_per_m_k": [0.781, 0.822, 0.748], "by_temperature_w_per_m_k": {"100 K": 0.408, "150 K": 0.555, "200 K": 0.657, "250 K": 0.729, "300 K": 0.784, "400 K": 0.86, "500 K": 0.908, "600 K": 0.94}}, "dielectric_response": {"method": "Perturbation theory in r²SCAN+rVV10 by our DFT code, on a shifted 2×2×2 mesh, with the ions' part from the harmonic modes at Γ. One soft mode can dominate that part in a cell.", "known_error": "These weren't themselves checked against measurements. In 356 oxide cells both constants were a median 2% above those of a method in VASP, whose static constant erred by about 25% against measured oxides. That one was 1.6 to 1.8 times too high for five of nine films with much La or Zr, and only 0.4 to 0.6 of the four highest measured constants, those of Nb₂O₅, SrTa₂O₆, LaLuO₃ and a bismuth borate.", "electronic_dielectric_constant": 2.51, "static_dielectric_constant": 5.98, "mean_born_charges_e": {"O": -1.78, "P": 3.85, "Si": 3.38, "Zr": 4.38}}, "run_times": ["r²SCAN+rVV10 relaxation, perturbation theory with a field and Allen–Feldman sums in our DFT code (100 atoms): 479 s on 16 vCPUs (AMD EPYC)."]}